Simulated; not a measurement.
{"formula": "Nb4InC2Sb", "space_group": "P-6m2", "property": "relaxed structure and formation energy", "method": {"name": "r²SCAN", "program": "dft", "known_error": "On alloys and other crystals with few anions or none in our tests, it missed measured formation enthalpies by 0.05 eV per atom and volumes by 1.5% on average. Its competing phases and elements may have used any of our builds. Put on one zero, their energies agreed within 0.13 meV per atom in nine of ten, but about one magnetic run in fifty ended in another state."}, "notes": ["A learned potential took the relaxation's first steps, and DFT finished it. No distortion of lower symmetry was looked for, except any that an order of spins or orbitals brings, so the crystal may be unstable against one.", "The values with spin–orbit coupling rest on a further run, with no atom moved. All the others leave it out.", "The hull is built from a list of measured and predicted phases of these elements, in the same method. Most of those were relaxed by a learned potential and then loosely by DFT, which in a few left the potential's cell as it was.", "In our tests the cohesive energies of 22 transition metals missed by 0.4 eV per atom on average, and a compound carries its elements' errors in proportion.", "The states at the Fermi level are averaged over about 0.1 eV.", "A label such as Nb1 counts that element's sites, in the structure's order.", "Our list of phases has no other structure of this formula, so none was compared."], "values": {"formation_energy_eV_per_atom": -0.486, "energy_above_hull_meV_per_atom": 48, "cohesive_energy_eV_per_atom": 6.22, "band_gap_eV": 0.0, "states_at_fermi_level_per_eV_per_atom": 0.36, "unenhanced_sommerfeld_coefficient_mJ_per_K2_per_mol_of_atoms": 0.85, "density_g_per_cm3": 8.26, "volume_Å3_per_atom": 15.9, "magnetic_order": "none", "formation_energy_with_spin_orbit_eV_per_atom": -0.488, "band_gap_with_spin_orbit_eV": 0.0, "states_at_fermi_level_with_spin_orbit_per_eV_per_atom": 0.37, "dimensions_of_bonding": 3, "is_polar": false, "nearest_neighbours_Å": {"Nb–C": 2.2, "Nb–Sb": 2.89, "Nb–In": 3.03}, "neighbours": {"Nb1": "3 C at 2.22 Å, 3 Sb at 2.89 Å and 9 Nb (3 at 2.97 and 6 at 3.27 Å)", "Nb2": "3 C at 2.20 Å, 9 Nb (3 at 2.97 and 6 at 3.27 Å) and 3 In at 3.03 Å", "In": "6 Nb at 3.03 Å and 6 In at 3.27 Å [anticuboctahedron]", "C": "6 Nb (3 at 2.20 and 3 at 2.22 Å) [CNb₆ octahedron, angles 84 to 96°]", "Sb": "6 Nb at 2.89 Å and 6 Sb at 3.27 Å [anticuboctahedron]"}, "lowest_mixture_of_other_formulas": [{"formula": "Nb2InC", "space_group": "P6_3/mmc", "share_of_atoms": 0.39, "formation_energy_eV_per_atom": -0.525, "structure_is_from": "the Materials Project"}, {"formula": "Nb6C5", "space_group": "C2/m", "share_of_atoms": 0.335, "formation_energy_eV_per_atom": -0.699, "structure_is_from": "the Materials Project"}, {"formula": "Nb5Sb4", "space_group": "I4/m", "share_of_atoms": 0.22, "formation_energy_eV_per_atom": -0.367, "structure_is_from": "the Materials Project"}, {"formula": "InSb", "space_group": "F-43m", "share_of_atoms": 0.055, "formation_energy_eV_per_atom": -0.249, "structure_is_from": "the Materials Project"}], "energy_above_that_mixture_meV_per_atom": 48}, "structure": {"cell": {"a": 3.274, "c": 13.698}, "sites": [["Nb", "2g", 0, 0, 0.3403], ["Nb", "2h", "1/3", "2/3", 0.1733], ["In", "1a", 0, 0, 0], ["C", "2i", "2/3", "1/3", 0.2557], ["Sb", "1d", "1/3", "2/3", 0.5]], "relaxed_in": "r²SCAN", "before_relaxation": {"source": "a calculated one from the Open Quantum Materials Database", "space_group": "P-6m2", "cell": {"a": 3.282, "c": 13.82}, "sites": [["Nb", "2g", 0, 0, 0.3397], ["Nb", "2h", "1/3", "2/3", 0.1727], ["In", "1a", 0, 0, 0], ["C", "2i", "2/3", "1/3", 0.2552], ["Sb", "1d", "1/3", "2/3", 0.5]]}}, "notes_on_the_results": {"notes": ["Through its 3 C, each Nb shares edges with 3 Nb, and corners with 9 Nb (Nb–C–Nb 95 to 179°). That count leaves out In and Sb.", "The formation energy is relative to bcc Nb, tetragonal In, graphite and rhombohedral Sb.", "No lower state came from starting with parallel spins."]}, "run_times": {"relaxation_and_ground_state": ["The learned potential PET-MAD, first guess at the structure, which DFT may not use (8 atoms): 13 s on 4 vCPUs (AMD EPYC).", "r²SCAN single point, 5 runs (8 atoms): from 7 s (363 k-points, light settings) to 21 s (900 k-points) on 4 vCPUs (AMD EPYC), summing to 61 s.", "r²SCAN relaxation (8 atoms, 432 k-points, 4 steps): 15 s on 4 vCPUs (AMD EPYC).", "r²SCAN single point with band energies (8 atoms, 432 k-points, bands at 150 k-points): 21 s on 4 vCPUs (AMD EPYC).", "r²SCAN single point with density of states (8 atoms, 243 k-points, 1,944-point k-mesh for the density of states): 21 s on 4 vCPUs (AMD EPYC).", "r²SCAN+SOC single point with density of states (8 atoms, 243 k-points, 1,944-point k-mesh for the density of states): 21 s on 16 vCPUs (AMD EPYC).", "Together these used 14 vCPU-minutes."]}}